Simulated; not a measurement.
{"formula": "La4IrPtAg2", "space_group": "P2/m", "property": "relaxed structure and formation energy", "method": {"name": "r²SCAN", "program": "our DFT code", "known_error": "On alloys and other crystals with few anions or none in our tests, it missed measured formation enthalpies by 0.05 eV per atom and volumes by 1.5% on average. Its competing phases and elements may have used any of our builds. Put on one zero, their energies agreed within 0.13 meV per atom in nine of ten, but about one magnetic run in fifty ended in another state."}, "notes": ["A learned potential took the relaxation's first steps, and DFT finished it. No distortion of lower symmetry was looked for, except any that an order of spins or orbitals brings, so the crystal may be unstable against one.", "The values with spin–orbit coupling rest on a further run, with no atom moved. All the others leave it out. In our tests on six compounds, our DFT code and VASP differed by 0.01 eV per atom on average in the coupling's effect on the formation energy.", "The hull is built from a list of measured and predicted phases of these elements, in the same method. Most of those were relaxed by a learned potential and then loosely by DFT, which in a few left the potential's cell as it was.", "In our tests the cohesive energies of 22 transition metals missed by 0.4 eV per atom on average, and a compound carries its elements' errors in proportion.", "The states at the Fermi level are averaged over about 0.1 eV.", "A label such as La1 counts that element's sites, in the structure's order.", "The formation energy is relative to double hcp La, fcc Ir, fcc Pt and fcc Ag.", "Our list of phases has no other structure of this formula, so none was compared."], "structure": {"cell": {"a": 7.399, "b": 4.277, "c": 7.771, "beta": 108.49}, "sites": [["La", "2m", 0.2537, 0, 0.7844], ["La", "2n", 0.2312, 0.5, 0.2143], ["Ir", "1a", 0, 0, 0], ["Pt", "1e", 0.5, 0.5, 0], ["Ag", "1f", 0, 0.5, 0.5], ["Ag", "1g", 0.5, 0, 0.5]], "relaxed_in": "r²SCAN", "before_relaxation": {"source": "a calculated one from the Alexandria database", "space_group": "P2/m", "cell": {"a": 7.424, "b": 4.283, "c": 7.799, "beta": 108.44}, "sites": [["La", "2m", 0.2543, 0, 0.7844], ["La", "2n", 0.231, 0.5, 0.2143], ["Ir", "1a", 0, 0, 0], ["Pt", "1e", 0.5, 0.5, 0], ["Ag", "1f", 0, 0.5, 0.5], ["Ag", "1g", 0.5, 0, 0.5]]}}, "values": {"formation_energy_eV_per_atom": -0.639, "energy_above_hull_meV_per_atom": 63, "cohesive_energy_eV_per_atom": 4.92, "band_gap_eV": 0.0, "states_at_fermi_level_per_eV_per_atom": 0.71, "unenhanced_sommerfeld_coefficient_mJ_per_K2_per_mol_of_atoms": 1.67, "density_g_per_cm3": 8.25, "volume_Å3_per_atom": 29.15, "magnetic_order": "none", "formation_energy_with_spin_orbit_eV_per_atom": -0.617, "band_gap_with_spin_orbit_eV": 0.0, "states_at_fermi_level_with_spin_orbit_per_eV_per_atom": 0.75, "dimensions_of_bonding": 3, "is_polar": false, "nearest_neighbours_Å": {"La–Ir": 2.89, "La–Pt": 2.96, "La–Ag": 3.2}, "neighbours": {"La1": "1 Ir at 2.89 Å, 2 Pt at 2.96 Å and 3 Ag (2 at 3.22 and 1 at 3.28 Å)", "La2": "2 Ir at 2.91 Å, 1 Pt at 2.97 Å and 3 Ag (1 at 3.20 and 2 at 3.26 Å)", "Ir": "6 La (2 at 2.89 and 4 at 2.91 Å) [octahedron, angles 85 to 95°]", "Pt": "6 La (4 at 2.96 and 2 at 2.97 Å) [octahedron, angles 85 to 95°]", "Ag1": "6 La (2 at 3.20 and 4 at 3.22 Å) [octahedron, angles 81 to 99°]", "Ag2": "6 La (4 at 3.26 and 2 at 3.28 Å) [octahedron, angles 82 to 98°]"}, "shortest_distances_of_other_pairs_Å": {"La–La": 3.95}, "lowest_mixture_of_other_formulas": [{"formula": "La2IrAg", "space_group": "P2_1/m", "share_of_atoms": 0.5, "formation_energy_eV_per_atom": -0.613, "structure_is_by_analogy": true}, {"formula": "La2PtAg", "space_group": "P2_1/m", "share_of_atoms": 0.5, "formation_energy_eV_per_atom": -0.792, "structure_is_by_analogy": true}], "energy_above_that_mixture_meV_per_atom": 63}, "notes_on_the_results": {"notes": ["No lower state came from starting with parallel or opposed spins."]}, "run_times": {"relaxation_and_ground_state": ["The learned potential PET-MAD, first guess at the structure, which DFT may not use (8 atoms): 11 s on 4 vCPUs (AMD EPYC).", "Our DFT code, r²SCAN single point, 9 runs (8 atoms): from 13 s (140 k-points, light settings) to 41 s (140 k-points, spin-polarised, light settings) on 4 vCPUs (AMD EPYC), summing to 3.8 min.", "Our DFT code, r²SCAN single point, 3 runs: from 13 s (8 atoms, 384 k-points) to 33 s (16 atoms, 4×4×4 k-mesh, spin-polarised, light settings) on 16 vCPUs (AMD EPYC), summing to 62 s.", "Our DFT code, r²SCAN relaxation (8 atoms, 168 k-points, 5 steps): 14 s on 16 vCPUs (AMD EPYC).", "Our DFT code, r²SCAN single point with band energies (8 atoms, 200 k-points, bands at 281 k-points): 17 s on 16 vCPUs (AMD EPYC).", "Our DFT code, r²SCAN single point with density of states (8 atoms, 80 k-points, 640-point k-mesh for the density of states): 9 s on 16 vCPUs (AMD EPYC).", "Our DFT code, r²SCAN+SOC single point with density of states (8 atoms, 80 k-points, 640-point k-mesh for the density of states): 47 s on 16 vCPUs (AMD EPYC).", "Together these used 56 vCPU-minutes."]}}